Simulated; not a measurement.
{"formula": "YSc3(BO3)4", "space_group": "R32", "property": "band gap", "method": {"name": "HSE06, without phonons or spin–orbit coupling, but for the values that name the coupling", "program": "dft", "known_error": "In our tests on 19 crystals other than halides to which it gave over 6 eV, HSE06 missed the measured gap, mostly an edge of absorption, by 0.65 eV on average, and was usually too narrow."}, "notes": ["HSE06's band edges were sought on its k-mesh, at points where the ground state's bands lie at or near their edges, and where its own levels pointed to a narrower gap. So a place that symmetry doesn't fix is usually taken from those bands, and is only rough.", "Coordinates of k are in the reciprocal axes of the conventional cell."], "structure": {"cell": {"a": 9.745, "c": 7.873}, "sites": [["Y", "3a", 0, 0, 0], ["Sc", "9d", 0.5451, 0, 0], ["B", "3b", 0, 0, 0.5], ["B", "9e", 0.4544, 0, 0.5], ["O", "9e", 0.5948, 0, 0.5], ["O", "9e", 0.8593, 0, 0.5], ["O", "18f", 0.0166, 0.2054, 0.1755]], "relaxed_in": "r²SCAN", "starting_structure": "a calculated one from the Alexandria database"}, "values": {"band_gap_eV": 6.57, "gap_type": "indirect", "valence_top_at": "Γ", "conduction_bottom_at": "near k = (0, 1, 0.09)", "least_direct_gap_eV": 6.77, "least_direct_gap_at": "near k = (0.27, 0.2, 0.03)", "band_gap_with_spin_orbit_eV": 6.57}, "ground_state": {"method": "r²SCAN", "program": "dft", "energy_above_hull_meV_per_atom": 18, "band_gap_eV": 5.13, "magnetic_order": "none"}, "notes_on_the_results": {"notes": ["Spin–orbit coupling doesn't change the gap in r²SCAN on this structure, and so is taken not to change HSE06's."]}, "run_times": {"this_property": ["HSE06 single point with band energies (20 atoms, 3×3×3 k-mesh, bands at 5 k-points): 25 s on 16 vCPUs (AMD EPYC).", "r²SCAN+SOC single point with band energies (20 atoms, 54 k-points, with a search for the band edges over many further k-points): 30 s on 16 vCPUs (AMD EPYC).", "Together these used 15 vCPU-minutes.", "Of these, the runs added for a study of the band edges with spin–orbit coupling (methods run: r²SCAN+SOC) used 8.0 vCPU-minutes.", "A calculation may also rest on runs that weren't added for it."]}}